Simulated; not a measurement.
{"material": "amorphous PTaO₅ on monolayer WSe₂", "family": "amorphous insulators on monolayer channels", "design": {"channel": "WSe2", "host": "P", "guest": "Ta", "share": 0.5, "nitrogen": 0}, "what": "one periodic stack of amorphous PTaO₅ and monolayer WSe₂, with two interfaces", "formula": "Ta18W12H8O94P18Se24", "method": "A stack is periodic, with one perfect trigonal prismatic sheet of 12 formula units between the two faces of a film of the insulator. The film was melted and quenched alone by the learned potential PET-MAD, with every mass set to 25 u, and four hydrogens on each face, which extra anions balance (two H₂O in an oxide). Restraints kept it within 21 Å, the anions apart, and each hydrogen on an anion near its face. That potential, with D3's dispersion, laid the sheet on the film and set the stack's height. Then r²SCAN+rVV10 relaxed its atoms for up to about eight steps at Γ, and r²SCAN at one other k-point lined up the sheet and the film's middle by the potentials at their atoms. The insulator's edges are medians over 6 cells of the glass alone, which PET-MAD quenched and r²SCAN relaxed. They are from PBE0 with 1/ε∞ of exact exchange, in one snapshot of PET-MAD's zero-point and 300 K vibrations. The sheet is cut from the 2H crystal, as r²SCAN+rVV10 relaxes that. Its edges are the free sheet's in HSE06, each moved as spin–orbit coupling moves r²SCAN's. The code is our DFT code, but for the crystal, the spin–orbit shifts and the glass's ε∞, which are VASP's.", "check_against_measurements": {"summary": "This method failed its check, against 20 barriers for holes by photoemission on MoS₂ and WS₂ of one or more layers. A change of insulator was 1.31 eV off (root mean square), where 0.5 was allowed and predicting no change gives 1.28. The values were 1.0 eV off, and the worst, one each of TiO₂ and ZnO, 2.5 eV. Three changes of channel on silica were 0.95 eV off, against 0.57. Six conduction edges by internal photoemission were from 0.4 eV too low to 1.4 eV too high. These figures are from before hydrogen was tethered to the anions in the melt. The channel's gap, which the barrier for electrons subtracts, is unchecked, as are the density, the permittivity and the bonds.", "properties": {}}, "caveats": ["The barriers rest on the dipoles of the film's faces, which the potential and the assumed amount of hydrogen set, and the standard errors leave that out. The potential feels no long-range field, and nothing keeps a film unpolarised. So a stack's barriers are for the film's middle, between faces whose own can differ by 2 eV. An insulator that is grown on a sheet may meet it quite differently, and its screening of the sheet's gap isn't included.", "A stack has a gap if r²SCAN gives it over 0.3 eV at its one k-point. The others are averaged in, and the mean is unsound if they are the majority.", "By our own rule, a cell is partly crystallised if its cations' strongest Bragg peak is over half a perfect crystal's. Glassy ones have 0.15 to 0.4 of it, and some lie between.", "The hybrid's gaps of these glasses can miss those of real films by about 2 eV either way. Silica's is 9.9 eV against a measured 8.9 (Afanas'ev and Stesmans, 2000).", "The quick quench leaves defects in some films, such as molecules of water, or silicon with under four anions."], "this_stack": {"electron_barrier_ev": -0.061, "hole_barrier_ev": 4.703, "r2scan_gap_at_one_k_point_ev": 0.876}, "mean_of_all_stacks": {"electron_barrier_ev": 0.126, "hole_barrier_ev": 4.515, "percent_with_a_gap": 87.5}, "partly_crystallised": false, "strongest_bragg_peak_of_the_cations": 0.278, "closest_pair_across_without_hydrogen": {"atoms": "Se–O", "angstrom": 2.9}, "hydrogens_on_no_anion": 0, "quench_ps": 14.4, "structure_from_learned_potential": {"lattice_angstrom": [[11.424, 0.0, 0.0], [-5.712, 9.894, 0.0], [0.0, 0.0, 27.965]], "sites_fractional": [["W", 0.1748, 0.6705, 0.0609], ["Se", 0.8429, 0.3382, 0.0008], ["Se", 0.8431, 0.3375, 0.1201], ["W", 0.3408, 0.0034, 0.0611], ["Se", 0.0088, 0.6703, 0.0013], ["Se", 0.008, 0.6701, 0.1205], ["W", 0.1745, 0.1699, 0.0607], ["Se", 0.8417, 0.8369, 0.0012], ["Se", 0.8419, 0.8369, 0.1195], ["W", 0.3413, 0.5036, 0.0604], ["Se", 0.0087, 0.1704, 0.0009], ["Se", 0.0079, 0.1704, 0.1202], ["W", 0.5083, 0.8377, 0.0606], ["Se", 0.1754, 0.5045, 0.001], ["Se", 0.1751, 0.5035, 0.12], ["W", 0.5088, 0.3375, 0.0608], ["Se", 0.1743, 0.0029, 0.0017], ["Se", 0.1739, 0.0035, 0.1204], ["W", 0.675, 0.6705, 0.0607], ["Se", 0.3417, 0.3365, 0.0012], ["Se", 0.3416, 0.337, 0.1198], ["W", 0.8419, 0.0043, 0.0605], ["Se", 0.5085, 0.6708, 0.0012], ["Se", 0.5081, 0.6704, 0.1196], ["W", 0.6766, 0.1725, 0.0605], ["Se", 0.3414, 0.8375, 0.0013], ["Se", 0.342, 0.8372, 0.1204], ["W", 0.8423, 0.5037, 0.0608], ["Se", 0.5085, 0.1704, 0.0018], ["Se", 0.5094, 0.1711, 0.1201], ["W", 0.0083, 0.8364, 0.0607], ["Se", 0.6752, 0.504, 0.0013], ["Se", 0.6753, 0.5041, 0.1203], ["W", 0.0087, 0.3373, 0.0604], ["Se", 0.6753, 0.0052, 0.0014], ["Se", 0.6751, 0.0058, 0.1191], ["O", 0.9983, 0.6248, 0.7742], ["P", 0.2998, 0.8764, 0.5734], ["Ta", 0.3962, 0.521, 0.2881], ["O", 0.1702, 0.0938, 0.6947], ["O", 0.5222, 0.7002, 0.5459], ["O", 0.7111, 0.1128, 0.7057], ["O", 0.3849, 0.7241, 0.4769], ["O", 0.9592, 0.7498, 0.6833], ["Ta", 0.1694, 0.3321, 0.8263], ["O", 0.163, 0.0062, 0.4563], ["P", 0.225, 0.7556, 0.3827], ["O", 0.8348, 0.3493, 0.8332], ["O", 0.3442, 0.1288, 0.909], ["P", 0.3897, 0.6497, 0.8571], ["O", 0.9028, 0.5588, 0.5529], ["O", 0.376, 0.1243, 0.3475], ["O", 0.8546, 0.8526, 0.8319], ["O", 0.7233, 0.7112, 0.4078], ["O", 0.9428, 0.9464, 0.6533], ["Ta", 0.4097, 0.2089, 0.287], ["O", 0.656, 0.9201, 0.2802], ["Ta", 0.7934, 0.7679, 0.6722], ["Ta", 0.0754, 0.5675, 0.548], ["P", 0.1781, 0.6579, 0.2895], ["O", 0.2633, 0.3914, 0.3343], ["P", 0.9027, 0.2879, 0.3919], ["O", 0.031, 0.3627, 0.7873], ["Ta", 0.7412, 0.7294, 0.3354], ["O", 0.7268, 0.6216, 0.4903], ["O", 0.9169, 0.0059, 0.7499], ["Ta", 0.6923, 0.7011, 0.7986], ["O", 0.2865, 0.4352, 0.7749], ["O", 0.221, 0.1799, 0.2923], ["Ta", 0.0863, 0.7548, 0.7218], ["P", 0.0973, 0.3624, 0.4735], ["O", 0.1737, 0.0495, 0.6139], ["O", 0.115, 0.1699, 0.7953], ["P", 0.078, 0.0805, 0.649], ["O", 0.279, 0.8887, 0.4077], ["O", 0.7709, 0.3885, 0.3172], ["O", 0.9114, 0.0567, 0.2462], ["O", 0.7645, 0.7252, 0.6057], ["O", 0.2622, 0.593, 0.5474], ["O", 0.7807, 0.3775, 0.2259], ["Ta", 0.7845, 0.6263, 0.5555], ["O", 0.0655, 0.1979, 0.6378], ["O", 0.6862, 0.2415, 0.6349], ["P", 0.9081, 0.2708, 0.8188], ["O", 0.3193, 0.6941, 0.3936], ["O", 0.3756, 0.6742, 0.8019], ["O", 0.0303, 0.5861, 0.3002], ["O", 0.1681, 0.2975, 0.4924], ["O", 0.5485, 0.6234, 0.3307], ["O", 0.0756, 0.5937, 0.6881], ["O", 0.2752, 0.5046, 0.8664], ["P", 0.4033, 0.7083, 0.5336], ["O", 0.1792, 0.7439, 0.5903], ["P", 0.796, 0.661, 0.4397], ["O", 0.0266, 0.1991, 0.3203], ["O", 0.8435, 0.6442, 0.3351], ["O", 0.6702, 0.8697, 0.9037], ["O", 0.819, 0.1483, 0.3709], ["P", 0.6416, 0.8071, 0.2447], ["O", 0.0779, 0.6543, 0.3922], ["O", 0.1871, 0.5035, 0.4453], ["O", 0.9431, 0.7721, 0.4469], ["O", 0.3407, 0.1139, 0.2283], ["O", 0.5229, 0.5935, 0.765], ["O", 0.3553, 0.629, 0.7133], ["O", 0.4546, 0.2454, 0.6606], ["O", 0.305, 0.432, 0.2309], ["P", 0.2828, 0.1431, 0.8598], ["O", 0.9708, 0.6213, 0.8763], ["O", 0.0814, 0.8801, 0.7686], ["O", 0.2589, 0.9409, 0.5338], ["O", 0.9982, 0.4016, 0.3579], ["O", 0.1801, 0.1818, 0.3806], ["Ta", 0.3045, 0.0669, 0.6613], ["O", 0.9866, 0.2728, 0.4346], ["Ta", 0.6396, 0.4011, 0.6513], ["P", 0.9683, 0.4824, 0.6568], ["O", 0.3994, 0.7576, 0.8883], ["Ta", 0.0877, 0.8503, 0.4953], ["O", 0.0854, 0.9112, 0.3553], ["Ta", 0.2152, 0.0305, 0.3895], ["Ta", 0.7507, 0.9878, 0.7435], ["O", 0.5774, 0.2128, 0.2752], ["O", 0.8207, 0.3514, 0.4102], ["Ta", 0.0191, 0.9749, 0.8021], ["O", 0.4313, 0.5632, 0.4261], ["O", 0.022, 0.409, 0.5089], ["P", 0.34, 0.6126, 0.4362], ["O", 0.9852, 0.2521, 0.8617], ["Ta", 0.8816, 0.5392, 0.8257], ["O", 0.6509, 0.4598, 0.5863], ["O", 0.3624, 0.1507, 0.8177], ["O", 0.6608, 0.5598, 0.676], ["O", 0.6519, 0.8572, 0.7878], ["O", 0.6919, 0.3283, 0.7135], ["O", 0.133, 0.0172, 0.8589], ["O", 0.4112, 0.8455, 0.5532], ["Ta", 0.8347, 0.0682, 0.3042], ["P", 0.1704, 0.2373, 0.3315], ["O", 0.8282, 0.919, 0.3406], ["O", 0.7311, 0.7504, 0.2657], ["P", 0.7426, 0.248, 0.6847], ["O", 0.7868, 0.1994, 0.2794], ["Ta", 0.8965, 0.5134, 0.3614], ["O", 0.4934, 0.6891, 0.2467], ["O", 0.8504, 0.5052, 0.6474], ["O", 0.1114, 0.6953, 0.4968], ["O", 0.253, 0.9052, 0.699], ["O", 0.9552, 0.8085, 0.5403], ["O", 0.3674, 0.9809, 0.613], ["O", 0.8047, 0.1379, 0.7962], ["O", 0.0326, 0.473, 0.6104], ["O", 0.7991, 0.5411, 0.4178], ["O", 0.249, 0.7821, 0.3272], ["P", 0.7357, 0.2998, 0.2703], ["O", 0.7025, 0.8625, 0.6903], ["P", 0.383, 0.5838, 0.7581], ["O", 0.4699, 0.394, 0.2848], ["O", 0.787, 0.7307, 0.744], ["O", 0.7308, 0.5677, 0.8245], ["O", 0.5349, 0.6522, 0.8595], ["O", 0.2584, 0.5867, 0.2936], ["O", 0.6883, 0.8633, 0.1962], ["O", 0.9059, 0.3396, 0.6832], ["O", 0.2638, 0.268, 0.8698], ["O", 0.2034, 0.7277, 0.2396], ["H", 0.2851, 0.7395, 0.2245], ["H", 0.316, 0.369, 0.2113], ["H", 0.4016, 0.1045, 0.2068], ["H", 0.8518, 0.0009, 0.2203], ["H", 0.592, 0.8819, 0.8995], ["H", 0.5945, 0.7325, 0.8822], ["H", 0.7384, 0.9274, 0.8809], ["H", 0.3865, 0.0746, 0.9045]]}, "structure_after_r2scan": {"lattice_angstrom": [[11.424, 0.0, 0.0], [-5.712, 9.894, 0.0], [0.0, 0.0, 27.965]], "sites_fractional": [["W", 0.1881, 0.6854, 0.0582], ["Se", 0.8552, 0.3525, 0.9985], ["Se", 0.8572, 0.3538, 0.1185], ["W", 0.3546, 0.0189, 0.0589], ["Se", 0.0218, 0.6849, 0.9983], ["Se", 0.0217, 0.6854, 0.1182], ["W", 0.1878, 0.1848, 0.0582], ["Se", 0.8553, 0.8523, 0.9983], ["Se", 0.8564, 0.8517, 0.1175], ["W", 0.3545, 0.5189, 0.0578], ["Se", 0.0218, 0.1854, 0.9984], ["Se", 0.0217, 0.1858, 0.1181], ["W", 0.5221, 0.8526, 0.0586], ["Se", 0.188, 0.5192, 0.9981], ["Se", 0.1884, 0.5189, 0.1179], ["W", 0.5224, 0.353, 0.0587], ["Se", 0.1881, 0.0179, 0.9988], ["Se", 0.1864, 0.0178, 0.118], ["W", 0.6885, 0.6856, 0.0581], ["Se", 0.3554, 0.3517, 0.9985], ["Se", 0.3543, 0.3522, 0.1175], ["W", 0.8555, 0.0189, 0.0584], ["Se", 0.5216, 0.686, 0.9984], ["Se", 0.5207, 0.6842, 0.1175], ["W", 0.6901, 0.1875, 0.0591], ["Se", 0.3553, 0.8531, 0.9989], ["Se", 0.355, 0.8515, 0.1184], ["W", 0.8555, 0.5189, 0.0584], ["Se", 0.5232, 0.1861, 0.9998], ["Se", 0.5222, 0.1863, 0.1186], ["W", 0.0217, 0.8513, 0.058], ["Se", 0.6886, 0.5187, 0.9986], ["Se", 0.6893, 0.52, 0.1183], ["W", 0.0219, 0.3525, 0.0581], ["Se", 0.6889, 0.0214, 0.9996], ["Se", 0.6893, 0.0203, 0.1181], ["O", 0.997, 0.6259, 0.7739], ["P", 0.2951, 0.873, 0.5719], ["Ta", 0.386, 0.5095, 0.2848], ["O", 0.1714, 0.0978, 0.6926], ["O", 0.5181, 0.696, 0.5468], ["O", 0.7197, 0.1172, 0.7065], ["O", 0.3801, 0.7156, 0.4774], ["O", 0.9625, 0.755, 0.6855], ["Ta", 0.1745, 0.3364, 0.8299], ["O", 0.1534, 0.0017, 0.4559], ["P", 0.2104, 0.7436, 0.384], ["O", 0.8345, 0.3491, 0.8348], ["O", 0.3648, 0.141, 0.9046], ["P", 0.394, 0.6587, 0.8549], ["O", 0.8993, 0.5558, 0.5559], ["O", 0.3606, 0.1044, 0.3445], ["O", 0.8581, 0.8567, 0.8338], ["O", 0.7091, 0.6921, 0.4096], ["O", 0.9423, 0.9469, 0.6534], ["Ta", 0.3941, 0.195, 0.2842], ["O", 0.6477, 0.9004, 0.2808], ["Ta", 0.7938, 0.7678, 0.6744], ["Ta", 0.0707, 0.5634, 0.5486], ["P", 0.1652, 0.6486, 0.29], ["O", 0.2466, 0.3838, 0.3314], ["P", 0.8935, 0.2722, 0.395], ["O", 0.0371, 0.3739, 0.79], ["Ta", 0.7282, 0.7115, 0.3363], ["O", 0.7205, 0.6123, 0.4922], ["O", 0.9211, 0.0021, 0.7499], ["Ta", 0.695, 0.702, 0.8017], ["O", 0.2866, 0.4289, 0.7758], ["O", 0.2078, 0.1697, 0.2923], ["Ta", 0.0898, 0.7589, 0.7236], ["P", 0.0912, 0.3573, 0.4756], ["O", 0.1709, 0.0457, 0.6128], ["O", 0.1063, 0.1701, 0.7989], ["P", 0.0769, 0.0798, 0.647], ["O", 0.2604, 0.8756, 0.4099], ["O", 0.7569, 0.3699, 0.3213], ["O", 0.9032, 0.0451, 0.2509], ["O", 0.765, 0.7229, 0.6078], ["O", 0.2574, 0.5882, 0.5483], ["O", 0.7864, 0.3637, 0.2306], ["Ta", 0.7828, 0.6253, 0.5569], ["O", 0.0645, 0.1969, 0.6349], ["O", 0.695, 0.2475, 0.6365], ["P", 0.9143, 0.2778, 0.8207], ["O", 0.3098, 0.6877, 0.3947], ["O", 0.3761, 0.671, 0.7987], ["O", 0.0191, 0.5676, 0.3035], ["O", 0.1674, 0.3004, 0.4963], ["O", 0.5372, 0.61, 0.33], ["O", 0.0815, 0.6001, 0.6887], ["O", 0.2847, 0.5122, 0.8661], ["P", 0.3985, 0.7023, 0.534], ["O", 0.1742, 0.7419, 0.5895], ["P", 0.7863, 0.6469, 0.4409], ["O", 0.0121, 0.1807, 0.325], ["O", 0.8326, 0.6267, 0.3383], ["O", 0.668, 0.8841, 0.9015], ["O", 0.8087, 0.1306, 0.3762], ["P", 0.6424, 0.7931, 0.2441], ["O", 0.0657, 0.6389, 0.3948], ["O", 0.1775, 0.498, 0.4469], ["O", 0.9338, 0.7604, 0.447], ["O", 0.329, 0.1027, 0.2259], ["O", 0.5258, 0.5863, 0.7689], ["O", 0.3663, 0.6146, 0.7108], ["O", 0.4568, 0.2431, 0.6609], ["O", 0.2954, 0.4218, 0.229], ["P", 0.2907, 0.1455, 0.8579], ["O", 0.9853, 0.6255, 0.8756], ["O", 0.0855, 0.883, 0.7701], ["O", 0.2556, 0.9353, 0.5314], ["O", 0.9865, 0.3836, 0.36], ["O", 0.1818, 0.1817, 0.3811], ["Ta", 0.304, 0.0659, 0.6607], ["O", 0.9835, 0.2622, 0.4373], ["Ta", 0.6404, 0.401, 0.6526], ["P", 0.9716, 0.4873, 0.6587], ["O", 0.3961, 0.7694, 0.8819], ["Ta", 0.0818, 0.845, 0.4934], ["O", 0.0708, 0.9049, 0.3555], ["Ta", 0.2057, 0.0233, 0.3881], ["Ta", 0.7583, 0.9914, 0.7448], ["O", 0.5665, 0.2081, 0.2743], ["O", 0.8139, 0.3371, 0.4142], ["Ta", 0.0237, 0.9774, 0.8051], ["O", 0.4183, 0.5511, 0.4251], ["O", 0.0132, 0.4027, 0.5104], ["P", 0.3305, 0.604, 0.4363], ["O", 0.9911, 0.261, 0.8641], ["Ta", 0.8867, 0.5412, 0.8273], ["O", 0.6493, 0.4579, 0.5884], ["O", 0.3561, 0.1479, 0.8124], ["O", 0.6615, 0.5595, 0.6777], ["O", 0.6578, 0.8606, 0.7883], ["O", 0.6942, 0.3286, 0.7158], ["O", 0.1407, 0.0202, 0.8605], ["O", 0.4067, 0.8405, 0.553], ["Ta", 0.8198, 0.0496, 0.3077], ["P", 0.1602, 0.2292, 0.3317], ["O", 0.8093, 0.8995, 0.3449], ["O", 0.7309, 0.7371, 0.2672], ["P", 0.7484, 0.2522, 0.6866], ["O", 0.7612, 0.1738, 0.2857], ["Ta", 0.8852, 0.497, 0.3639], ["O", 0.4961, 0.6717, 0.2435], ["O", 0.8533, 0.5103, 0.6502], ["O", 0.1042, 0.6874, 0.4971], ["O", 0.2581, 0.9111, 0.7], ["O", 0.952, 0.8044, 0.5397], ["O", 0.3626, 0.979, 0.6113], ["O", 0.8172, 0.1428, 0.7972], ["O", 0.0327, 0.4734, 0.6121], ["O", 0.7902, 0.5252, 0.4213], ["O", 0.2321, 0.7712, 0.3289], ["P", 0.7245, 0.2838, 0.2735], ["O", 0.7045, 0.8631, 0.6917], ["P", 0.3867, 0.5752, 0.7581], ["O", 0.4562, 0.3812, 0.2846], ["O", 0.7855, 0.728, 0.7457], ["O", 0.7387, 0.5747, 0.8282], ["O", 0.5415, 0.6692, 0.8593], ["O", 0.2561, 0.5886, 0.291], ["O", 0.6962, 0.8568, 0.1972], ["O", 0.9117, 0.3464, 0.6862], ["O", 0.2744, 0.2724, 0.8684], ["O", 0.1785, 0.7229, 0.242], ["H", 0.2466, 0.7272, 0.2203], ["H", 0.3073, 0.3849, 0.1994], ["H", 0.3854, 0.1049, 0.1997], ["H", 0.8485, 0.9921, 0.2233], ["H", 0.5916, 0.9, 0.9009], ["H", 0.6018, 0.7595, 0.8809], ["H", 0.7373, 0.9492, 0.8805], ["H", 0.3819, 0.0663, 0.9058]]}, "definitions": "The barrier for holes is the channel's valence edge less the insulator's, and that for electrons is the insulator's conduction edge less the channel's. By our own rule, the glass's valence edge passes over one filled level for every 20 anions, which in oxides usually puts it 0.2 to 0.7 eV under the highest, and with nitrogen can put it further. Its conduction edge passes over up to as many empty levels that are spread over fewer than ten atoms.", "run_times": ["r²SCAN and HSE06 on the channel in our DFT code, 2 runs (3 to 12 atoms): 24 to 45 s each on 16 vCPUs (AMD EPYC, Intel Xeon).", "melt, quench and vibrations of the glass with PET-MAD, 6 runs (105 atoms): 805 to 1,474 s each on 4 vCPUs (AMD EPYC, Intel Xeon).", "r²SCAN relaxation of the glass in our DFT code, 6 runs (105 atoms): 225 to 546 s each on 16 vCPUs (AMD EPYC, Intel Xeon).", "levels of the glass in our DFT code, once with HSE06 and twice with dielectric-dependent PBE0, 6 runs (105 atoms): 241 to 330 s each on 16 vCPUs (AMD EPYC).", "melt and quench of the film with PET-MAD, 16 runs (138 atoms): 1,509 to 2,746 s each on 4 vCPUs (AMD EPYC).", "relaxation of the sheet on the film with PET-MAD and D3, 16 runs (174 atoms): 357 to 805 s each on 4 vCPUs (AMD EPYC, Intel Xeon).", "r²SCAN+rVV10 relaxation of the stack in our DFT code, 16 runs (174 atoms): 94 to 498 s each on 16 vCPUs (AMD EPYC, Intel Xeon)."]}